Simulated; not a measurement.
{"material": "amorphous SiO₂/largely crystalline HfO₂ with an oxide layer of 50% Ga and 50% In, at 10.9×10¹⁴ cations/cm²", "family": "thinner and thicker dipole layers between amorphous silica and largely crystalline hafnia", "design": {"dopant": "In", "codopant": "Ga", "share": 50, "cations": 12}, "added_cations_1e14_per_cm2": {"Ga": 5.44, "In": 5.44}, "method": "Learned potentials made this structure. NEP89 quenched the two films, and PET-MAD relaxed them, and then, with every mass set to 25 u, melted the middle of the stack at 5000 K, held it at 3200 K for 4.5 ps, cooled it to 1400 K in 9 ps and then to 100 K, and relaxed it. r²SCAN at 500 eV (PAW, Γ point, dipole correction) then relaxed it for up to 12 steps, towards 0.12 eV/Å. Atoms tagged 0 stayed where the potentials put them, and those tagged 2 moved as one body. The undoped stacks' and crystalline oxides' values were calculated beforehand in the DFT code, with the same PAW files. A threshold shift is the vacuum step of a blank, which is the same stack with a layer of HfO₂, less this stack's. The blank's layer has as many cations as this one. What HSE06 adds to the blank is taken from a blank with eight. No cell was tested for whether bonds still join the silica to the hafnia.", "check_against_measurements": "At this dose the method failed its check. With La, Al and Y, mean shifts from the blank were 0.37 V off, where predicting no shift gives 0.29, though the three came out in the measured order. From the stack with no layer, which wasn't the check's zero, they were 0.20 V off. The measured values were interpolated or scaled from other doses, and the other elements and quantities are unchecked at this one. No measured shift was compared for Ga. No measured shift was compared for In.", "limits": "There is no silicon channel, gate metal or fixed charge, and the layer was put at the interface by hand. The potentials have no explicit long-range electrostatics. PET-MAD's energies favour large dipoles more than r²SCAN's do, so it probably exaggerates differences between layers. The slab's free faces can set its gap. The melt's height is fixed by an assumed volume for each oxide, which the added thickness mostly repeats.", "note": "This is one small glass. Its step scatters from glass to glass by 0.6 to 1.2 V, depending on the layer, so only the mean of many is a prediction. A state's shares are as the DFT code divides it among the atoms, and another division would give other shares.", "zero_of_the_shifts": "The blank only adds HfO₂ to HfO₂, which should shift nothing, yet its vacuum step lies 0.41 ± 0.05 V from that of the stack with no layer, for an unknown cause. So the zero of these shifts is unsure by about that much, and those from the blank were mostly more negative than the measured ones. This layer's mean shift is negative from the blank and positive from the stack with no layer, so the calculation doesn't show which way it moves a threshold.", "threshold_shift_of_all_cells_V": {"mean": -0.045, "standard_error": 0.074, "cells": 126, "mean_from_the_stack_with_no_layer": 0.359}, "r2SCAN": {"vacuum_step_hafnia_less_silica_eV": -1.61, "slab_gap_eV": 3.597, "highest_filled_state_shares": {"O": 0.94, "Si": 0.01, "Hf": 0.02, "Ga": 0.02, "In": 0.01}, "lowest_empty_state_shares": {"O": 0.57, "Si": 0.02, "Hf": 0.1, "Ga": 0.04, "In": 0.26}, "threshold_shift_V": -0.194, "largest_force_left_eV_per_angstrom": 0.09, "dopants": {"Ga": {"effective_coordination_number": 4.57, "oxygen_bond_angstrom": 1.896, "share_of_its_oxygens_on_Si": 0.16, "share_of_its_oxygens_on_Hf": 0.8}, "In": {"effective_coordination_number": 5.05, "oxygen_bond_angstrom": 2.144, "share_of_its_oxygens_on_Si": 0.27, "share_of_its_oxygens_on_Hf": 0.65}}, "Si_O_Si_bridges": 43, "oxygens_on_one_Si": 10, "O_O_bonds": 0}, "structure_from_the_learned_potentials": {"cell_angstrom": [10.5, 10.5, 30.0], "elements": "O O Si O O O O Si O O O Si O O O Si O Si Si O O O O O O O Si O Si Si O O O Si O O Si O Si O Si O O O O Si O O Si O Si O O O O Si O O Si O O Si Si O O Si Si O Si Si O O O O Hf O O O O O O O O O Hf Hf O Hf Hf O O Hf O Hf O O O Hf O Hf Hf O O O O O O Hf Hf O O O Hf Hf O O Hf O Hf O O Hf O O O Hf O O O O Hf Hf O Hf O O O Hf O O O O Hf Hf Ga O Ga Ga O O O In O In O O O O Ga O O Ga O O O In In In Ga O O O O In", "tags": "100010011000011001001011001001101010111110011001111100111000010011110011221211122212221211122112112121212221221112121211222212211112221121112121111111111111111111111111111111", "positions_angstrom": [[6.385, 9.096, 9.964], [10.329, 9.98, 5.532], [3.38, 1.358, 6.235], [6.757, 5.049, 8.429], [0.608, 9.09, 10.027], [6.169, 8.656, 5.732], [4.841, 9.188, 7.914], [3.593, 9.386, 11.773], [10.346, 3.223, 13.617], [3.032, 5.545, 5.307], [8.821, 7.913, 5.608], [7.364, 7.682, 6.275], [7.902, 3.769, 6.46], [8.388, 7.509, 10.346], [3.473, 1.958, 10.588], [0.332, 0.782, 6.35], [10.494, 8.426, 7.64], [4.292, 2.056, 9.204], [10.331, 9.633, 8.729], [9.469, 2.91, 8.456], [9.126, 4.28, 10.765], [4.723, 3.605, 9.056], [3.63, 5.53, 12.611], [5.505, 0.958, 9.3], [10.488, 4.592, 6.752], [1.016, 7.548, 5.341], [10.2, 3.465, 9.809], [3.54, 8.05, 5.969], [9.413, 3.357, 6.895], [3.682, 6.563, 11.37], [0.258, 2.277, 10.714], [0.295, 0.471, 7.954], [6.058, 3.491, 14.984], [10.304, 8.426, 6.01], [4.323, 7.948, 12.012], [1.853, 0.997, 5.914], [1.133, 8.161, 11.245], [4.568, 6.017, 10.085], [3.691, 1.745, 12.198], [4.92, 2.682, 12.722], [7.868, 4.618, 11.675], [9.912, 2.078, 6.028], [6.963, 6.157, 5.971], [7.461, 3.76, 13.02], [0.814, 4.545, 9.228], [3.625, 4.202, 6.073], [1.872, 6.428, 7.472], [2.171, 6.968, 10.83], [7.739, 8.552, 9.291], [3.77, 9.64, 10.173], [5.602, 4.846, 9.586], [2.016, 9.191, 12.138], [3.558, 1.579, 7.842], [3.666, 2.724, 5.383], [2.315, 2.062, 12.914], [5.124, 9.873, 9.332], [4.172, 0.19, 12.51], [4.324, 0.111, 5.768], [2.386, 6.914, 5.988], [5.187, 4.408, 6.44], [7.48, 7.823, 7.874], [8.71, 7.533, 11.935], [4.714, 9.126, 6.313], [2.556, 3.998, 7.296], [10.356, 7.54, 12.087], [0.361, 10.455, 14.745], [6.289, 2.656, 13.58], [5.394, 6.778, 14.692], [6.7, 4.818, 6.817], [1.29, 4.928, 7.708], [10.197, 1.04, 15.786], [8.76, 9.796, 9.099], [6.544, 5.763, 24.629], [1.294, 8.517, 22.868], [10.178, 3.816, 15.404], [1.285, 5.789, 22.677], [10.084, 0.286, 18.618], [3.913, 5.206, 16.008], [6.804, 8.038, 17.571], [4.798, 8.519, 22.857], [4.796, 0.544, 22.672], [6.544, 0.513, 24.624], [5.286, 7.274, 19.572], [3.041, 5.764, 24.623], [10.046, 9.637, 23.166], [8.292, 1.8, 24.261], [3.011, 4.419, 20.858], [8.293, 7.049, 24.259], [1.056, 10.468, 19.886], [10.043, 4.968, 20.991], [2.91, 3.482, 17.724], [4.794, 1.802, 24.255], [4.792, 3.267, 22.866], [4.908, 0.5, 20.579], [10.166, 8.964, 14.918], [10.044, 8.202, 24.693], [1.178, 5.173, 18.864], [8.31, 0.496, 20.484], [6.542, 8.204, 24.68], [4.753, 5.58, 20.47], [4.793, 7.054, 24.25], [1.245, 2.089, 19.815], [6.541, 2.954, 24.69], [8.745, 2.295, 19.675], [1.29, 3.264, 22.866], [10.041, 5.76, 24.629], [8.3, 8.514, 22.868], [3.326, 8.355, 19.331], [10.039, 4.384, 23.159], [10.04, 2.952, 24.686], [9.945, 7.112, 17.087], [2.103, 7.125, 14.78], [8.228, 6.572, 17.824], [3.04, 4.385, 23.159], [9.968, 9.961, 21.072], [3.047, 8.203, 24.68], [0.198, 7.021, 15.273], [10.047, 0.511, 24.638], [8.831, 1.145, 17.345], [5.255, 4.474, 18.815], [3.041, 2.953, 24.686], [3.047, 9.636, 23.155], [8.299, 0.538, 22.681], [4.795, 5.789, 22.673], [8.301, 4.831, 18.986], [1.292, 1.8, 24.258], [3.048, 0.512, 24.622], [4.544, 8.856, 16.432], [6.578, 1.748, 20.725], [6.647, 9.672, 21.04], [6.838, 3.238, 19.371], [6.544, 4.385, 23.16], [8.29, 3.26, 22.866], [1.29, 7.051, 24.257], [7.554, 10.325, 18.718], [3.095, 9.898, 20.913], [8.291, 5.788, 22.677], [1.32, 6.257, 20.566], [6.613, 4.757, 21.036], [1.215, 8.095, 19.859], [1.289, 0.542, 22.677], [3.274, 6.831, 17.891], [6.55, 9.636, 23.155], [5.104, 6.956, 16.752], [3.595, 6.145, 14.322], [9.158, 5.524, 14.967], [6.655, 8.59, 19.452], [2.395, 5.222, 17.286], [4.25, 2.01, 19.623], [8.086, 6.068, 12.441], [3.19, 6.921, 20.82], [7.025, 5.426, 14.575], [1.058, 5.063, 15.97], [3.036, 10.342, 16.467], [6.932, 1.228, 13.546], [6.839, 2.297, 17.636], [6.491, 4.531, 10.881], [10.25, 0.429, 13.27], [2.796, 3.058, 19.527], [4.98, 9.711, 19.003], [1.937, 10.407, 14.844], [8.299, 5.729, 20.751], [6.83, 5.687, 16.672], [9.589, 3.091, 17.192], [8.107, 7.319, 19.792], [8.22, 10.257, 13.963], [6.018, 10.297, 17.076], [4.88, 3.241, 16.808], [0.558, 2.006, 12.484], [4.572, 1.19, 16.482], [7.987, 8.622, 12.822], [7.768, 0.006, 15.997], [2.286, 9.885, 18.324], [10.272, 3.613, 19.176]]}, "structure_after_r2SCAN": {"cell_angstrom": [10.5, 10.5, 30.0], "elements": "O O Si O O O O Si O O O Si O O O Si O Si Si O O O O O O O Si O Si Si O O O Si O O Si O Si O Si O O O O Si O O Si O Si O O O O Si O O Si O O Si Si O O Si Si O Si Si O O O O Hf O O O O O O O O O Hf Hf O Hf Hf O O Hf O Hf O O O Hf O Hf Hf O O O O O O Hf Hf O O O Hf Hf O O Hf O Hf O O Hf O O O Hf O O O O Hf Hf O Hf O O O Hf O O O O Hf Hf Ga O Ga Ga O O O In O In O O O O Ga O O Ga O O O In In In Ga O O O O In", "tags": "100010011000011001001011001001101010111110011001111100111000010011110011221211122212221211122112112121212221221112121211222212211112221121112121111111111111111111111111111111", "positions_angstrom": [[6.407, 9.077, 9.966], [10.329, 9.98, 5.532], [3.38, 1.358, 6.235], [6.757, 5.049, 8.429], [0.66, 9.1, 10.001], [6.169, 8.656, 5.732], [4.841, 9.188, 7.914], [3.666, 9.382, 11.775], [10.464, 3.214, 13.527], [3.032, 5.545, 5.307], [8.821, 7.913, 5.608], [7.364, 7.682, 6.275], [7.902, 3.769, 6.46], [8.42, 7.464, 10.33], [3.571, 1.943, 10.611], [0.332, 0.782, 6.35], [10.494, 8.426, 7.64], [4.328, 2.045, 9.19], [10.331, 9.633, 8.729], [9.469, 2.91, 8.456], [9.186, 4.296, 10.668], [4.723, 3.605, 9.056], [3.772, 5.513, 12.548], [5.549, 0.953, 9.258], [10.488, 4.592, 6.752], [1.016, 7.548, 5.341], [10.258, 3.452, 9.773], [3.54, 8.05, 5.969], [9.413, 3.357, 6.895], [3.77, 6.57, 11.331], [0.346, 2.266, 10.661], [0.295, 0.471, 7.954], [6.435, 3.426, 14.912], [10.304, 8.426, 6.01], [4.398, 7.946, 12.006], [1.853, 0.997, 5.914], [1.221, 8.151, 11.181], [4.626, 6.055, 10.025], [3.84, 1.745, 12.214], [5.108, 2.63, 12.73], [7.941, 4.588, 11.585], [9.912, 2.078, 6.028], [6.963, 6.157, 5.971], [7.67, 3.632, 12.87], [0.857, 4.544, 9.224], [3.625, 4.202, 6.073], [1.872, 6.428, 7.472], [2.267, 6.966, 10.778], [7.757, 8.524, 9.298], [3.816, 9.65, 10.178], [5.618, 4.843, 9.576], [2.085, 9.167, 12.107], [3.558, 1.579, 7.842], [3.666, 2.724, 5.383], [2.475, 2.132, 12.933], [5.161, 9.869, 9.322], [4.26, 0.177, 12.512], [4.324, 0.111, 5.768], [2.386, 6.914, 5.988], [5.187, 4.408, 6.44], [7.48, 7.823, 7.874], [8.831, 7.477, 11.899], [4.714, 9.126, 6.313], [2.556, 3.998, 7.296], [10.473, 7.464, 12.003], [0.778, 10.386, 14.597], [6.527, 2.564, 13.51], [5.83, 6.726, 14.526], [6.7, 4.818, 6.817], [1.29, 4.928, 7.708], [10.739, 0.974, 15.69], [8.771, 9.779, 9.132], [7.16, 5.757, 24.481], [1.91, 8.511, 22.72], [10.636, 3.84, 15.302], [1.901, 5.784, 22.529], [10.708, 0.246, 18.453], [4.38, 5.212, 15.889], [7.359, 7.974, 17.418], [5.413, 8.513, 22.709], [5.412, 0.538, 22.524], [7.16, 0.507, 24.476], [5.897, 7.317, 19.524], [3.657, 5.759, 24.475], [10.662, 9.631, 23.018], [8.908, 1.794, 24.113], [3.599, 4.418, 20.715], [8.908, 7.043, 24.111], [1.65, 10.416, 19.717], [10.637, 4.938, 20.84], [3.415, 3.486, 17.631], [5.41, 1.796, 24.107], [5.408, 3.262, 22.718], [5.518, 0.506, 20.44], [10.555, 8.915, 14.769], [10.659, 8.196, 24.545], [1.719, 5.209, 18.714], [8.907, 0.475, 20.355], [7.157, 8.198, 24.532], [5.347, 5.592, 20.323], [5.409, 7.048, 24.102], [1.824, 2.072, 19.686], [7.157, 2.948, 24.542], [9.316, 2.24, 19.447], [1.905, 3.259, 22.718], [10.656, 5.754, 24.481], [8.915, 8.508, 22.72], [3.95, 8.362, 19.204], [10.655, 4.378, 23.011], [10.656, 2.946, 24.538], [10.507, 7.141, 17.008], [2.584, 7.214, 14.775], [8.769, 6.517, 17.645], [3.656, 4.379, 23.011], [10.572, 9.956, 20.93], [3.663, 8.198, 24.532], [0.674, 7.03, 15.185], [10.663, 0.506, 24.49], [9.404, 1.092, 17.233], [5.83, 4.473, 18.677], [3.657, 2.947, 24.538], [3.662, 9.63, 23.007], [8.915, 0.532, 22.533], [5.41, 5.783, 22.525], [8.873, 4.786, 18.828], [1.908, 1.794, 24.11], [3.664, 0.506, 24.474], [5.111, 8.872, 16.296], [7.195, 1.74, 20.607], [7.254, 9.663, 20.894], [7.402, 3.212, 19.229], [7.159, 4.379, 23.012], [8.906, 3.255, 22.718], [1.906, 7.045, 24.109], [8.18, 10.274, 18.587], [3.724, 9.902, 20.772], [8.907, 5.782, 22.529], [1.913, 6.269, 20.427], [7.212, 4.738, 20.889], [1.826, 8.118, 19.742], [1.905, 0.536, 22.529], [3.887, 6.809, 17.806], [7.166, 9.631, 23.007], [5.635, 6.96, 16.574], [4.005, 6.155, 14.237], [9.597, 5.55, 14.945], [7.282, 8.59, 19.269], [2.912, 5.23, 17.156], [4.871, 2.045, 19.511], [8.22, 6.004, 12.418], [3.779, 6.91, 20.68], [7.445, 5.329, 14.473], [1.584, 5.036, 15.804], [3.52, 10.254, 16.238], [7.131, 1.116, 13.458], [7.295, 2.198, 17.534], [6.518, 4.558, 10.876], [10.556, 0.402, 13.178], [3.373, 3.038, 19.423], [5.597, 9.739, 18.851], [2.357, 10.281, 14.653], [8.893, 5.709, 20.589], [7.31, 5.632, 16.537], [10.112, 3.062, 17.056], [8.702, 7.277, 19.612], [8.563, 10.262, 13.849], [6.504, 10.419, 16.961], [5.338, 3.218, 16.734], [0.737, 2.032, 12.411], [4.976, 1.196, 16.314], [8.182, 8.582, 12.815], [8.26, 0.03, 15.886], [2.899, 9.851, 18.167], [10.861, 3.59, 19.028]]}, "run_times": ["melt and quench of 2 cells with the learned potential PET-MAD, 64 runs (174 atoms): 2,272 to 5,808 s each on 4 vCPUs (AMD EPYC, Intel Xeon).", "r²SCAN relaxation, 127 runs (174 atoms): 98 to 1,355 s each on 16 vCPUs (AMD EPYC, Intel Xeon).", "HSE06 single point, 4 runs (174 atoms): 565 to 763 s each on 16 vCPUs (AMD EPYC)."]}